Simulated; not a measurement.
{"formula": "CuRhO2", "space_group": "R-3m", "property": "point defect", "of": {"defect": "Rh vacancy"}, "method": {"name": "r²SCAN supercell at one k-point, searched from several starting structures in PBEsol, corrected for its size, and set against HSE06's band edges", "program": "VASP 6.6.1, with our DFT code for the band edges and the permittivity, and pydefect 0.10.1 for the correction"}, "notes": ["Charges from +3 to −3 were calculated, in a supercell of 72 atoms whose images lie 9.6 Å apart. There, at one mean-value k-point, away from Γ, VASP relaxed 40 defect structures with PBEsol, and then, with r²SCAN, the best at each charge that the defect held. A relaxation stops, often at its first step in the second functional, once it is predicted to gain under 4 meV more in the first or 8 meV in the second, and that gain is counted. One that runs out of steps may have up to 50 meV left. The size correction (after Kumagai and Oba) uses a static permittivity of 9.2 to 12.3 by axis.", "At a charge of −1 or above, the vacancy's holes can bond the anions around it in many ways. So further starting structures brought those anions together, or moved one towards the empty site. The most promising new structures, if any, were also relaxed in r²SCAN, and count where it finds them clearly lower. A still lower one isn't ruled out.", "The remaining notes are on the crystal's structure and ground state.", "r²SCAN puts Cu's and Ag's filled d levels too high, so such a compound's gap is typically 0.8 to 1.5 eV too narrow, and can close."], "caution": "Some of these results are doubtful; see the notes after them.", "structure": {"cell": {"a": 3.085, "c": 17.024}, "sites": [["Cu", "3a", 0, 0, 0], ["Rh", "3b", 0, 0, 0.5], ["O", "6c", 0, 0, 0.1072]], "relaxed_in": "r²SCAN", "starting_structure": "a measured one from the Crystallography Open Database"}, "values": {"host_band_gap_eV": 2.25, "stable_charges": null, "transition_levels": [{"charges": "+1/0", "above_valence_band_eV": null, "below_conduction_band_eV": null}, {"charges": "0/-1", "above_valence_band_eV": null, "below_conduction_band_eV": null}, {"charges": "-1/-2", "above_valence_band_eV": null, "below_conduction_band_eV": null}, {"charges": "-2/-3", "above_valence_band_eV": null, "below_conduction_band_eV": null}], "formation_energy_with_fermi_level_at_valence_band_top_eV": {"+1": null, "0": null, "-1": null, "-2": null, "-3": 6.38}, "formation_energy_with_fermi_level_in_mid_gap_eV": null, "growth_for_these_energies": {"favours_the_defect": "most", "chemical_potentials_from_elements_at_0_K_eV": {"Rh": -0.43}, "in_equilibrium_with": ["solid CuO from the Materials Project", "solid CuRh₂O₄ (structure by analogy)"]}, "opposite_growth": {"chemical_potentials_from_elements_at_0_K_eV": {"Rh": 0.0}, "in_equilibrium_with": ["elemental Rh"], "adds_to_formation_energy_eV": 0.43}, "unpaired_electrons": {"+1": 0, "0": 3, "-1": null, "-2": null, "-3": null}}, "ground_state": {"method": "r²SCAN", "program": "our DFT code", "energy_above_hull_meV_per_atom": 0, "magnetic_order": "none"}, "notes_on_the_results": {"notes": ["Aligned by the mean electrostatic potential, HSE06's valence-band top lies 0.80 eV below r²SCAN's, and its conduction-band bottom 0.47 eV above r²SCAN's, whose gap is 0.98 eV with the supercell's settings. Unless it is said below, a deep level stays put while those edges move, so its depth changes by that edge's shift.", "At a charge of −3, its 6 nearest O (at first 2.05 Å away) move about 0.1 Å outwards. At a charge of −2, with one unpaired electron, its 6 nearest O (at first 2.05 Å away) move about 0.15 Å outwards. At a charge of −1, with two unpaired electrons, its 6 nearest O (at first 2.05 Å away) move about 0.15 Å outwards. At a charge of 0, with three unpaired electrons, its 6 nearest O (at first 2.05 Å away) move about 0.2 Å outwards. At a charge of +1, its 6 nearest O (at first 2.05 Å away) move about 0.2 Å outwards.", "This method gives each carrier all of its band edge's move from r²SCAN to HSE06, or none of it, though a carrier may really take a part. Carriers that several atoms near the defect share are given none, which may leave the calculated state too low at a charge of +3, +2, +1, 0, −1 and −2. Carriers in a wide orbital are given all of it, which raises the calculated state by 1.6 eV at a charge of +3 and 0.8 eV at +2, and may be too much. So the energy at a charge of +3, +2, +1, 0, −1 or −2 turns on that, and isn't settled. That leaves the list of stable charges, the formation energy in mid-gap and the levels (+1/0), (0/−1), (−1/−2) and (−2/−3) unsettled.", "With the Fermi level at the conduction-band bottom, Cu on Rh's site and a distant vacancy of Cu together seem to cost less, so there this vacancy may turn into such a pair.", "O₂ is taken as no richer than at 1000 K and 1 bar, and all else is at 0 K. With the Fermi level near enough to the conduction-band bottom its energy is below zero, so it would form until it had pushed the Fermi level back.", "The size correction reaches 2.4 eV, so the energy at a charge of −3 is less sure. Each charge's spin was chosen at a k-point that splits degenerate levels, and in PBEsol unless another came close there, so a higher one may be the true one.", "Separate calculations, on this crystal or similar ones, suggest that, at a charge of −1, −2 or −3, the vacancy may have a lower structure than this search found, in which an atom of another element has left its own site for the empty one. So the values that this is estimated to change most aren't given, and others may be off by some tenths of an eV. The other values and notes are for the structures that were found, which may persist behind a barrier that wasn't calculated."], "on_the_method": {"known_error": "This sort of defect wasn't checked systematically, but donors' levels deeper than 0.1 eV were 0.4 eV from measured ones on average, and anion vacancies' 0.6 eV; formation energies were 0.5 eV off for Schottky and Frenkel pairs, nearly all in halides, and a like calculation of neutral oxygen vacancies was 0.8 eV off."}}, "run_times": {"this_property": ["Our DFT code, r²SCAN single point (4 atoms, 256 k-points): 4 s on 4 vCPUs (AMD EPYC).", "Our DFT code, HSE06 single point with band energies (4 atoms, 432 k-points, bands at 4 k-points): 44 s on 16 vCPUs (AMD EPYC).", "Our DFT code, r²SCAN single point with band energies (4 atoms, 400 k-points, bands at 4 k-points): 6 s on 4 vCPUs (AMD EPYC).", "Our DFT code, r²SCAN DFPT Γ-point phonons, permittivity and Born charges with their ground state (4 atoms, 500 k-points, further k-points of its own for the field's response): 29 s on 4 vCPUs (Intel Xeon Platinum 8488C).", "pydefect, finite-size charge corrections, 48 runs: 2 to 4 s each on 4 vCPUs, summing to 1.9 min.", "Its runs, timed or not, include those on the perfect crystal, and any on an element, but not those behind its hull of competing phases."]}}